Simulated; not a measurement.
{"formula": "Ta4AlC3", "space_group": "P6_3/mmc", "property": "the optical frequencies, with the atoms that move in each", "method": {"name": "lattice dynamics at Γ, starting from the crystal as relaxed in PBE", "program": "our DFT code", "run_in": "PBE", "as_run": ["Our DFT code calculated the vibrations at Γ by perturbation theory in PBE, for the relaxed crystal."], "in_general": "The harmonic frequencies at the zone centre of the primitive cell are calculated in the ground state's own method and magnetic order, for a metal or an insulator. They leave out the longitudinal shift, anharmonicity and the rest of the zone, so they can't show that a crystal is stable. Against 15 or more crystals' measurements, r²SCAN's and HSE06's highest frequency was typically 2 or 3% off, more if soft. Our DFT code gives the force constants, or VASP the forces on displaced atoms, from which our own scripts take them. The scripts impose the crystal's symmetry and the acoustic sum rule, and find the modes.", "caveats": ["Two forms have this group. This is α, of the Ti₄AlN₃ type, and β is calculated apart."]}, "notes": ["Our DFT code calculated the vibrations at Γ by perturbation theory in PBE, for the relaxed crystal."], "structure": {"cell": {"a": 3.138, "c": 24.243}, "sites": [["Ta", "4e", 0, 0, 0.1573], ["Ta", "4f", "1/3", "2/3", 0.0552], ["Al", "2c", "1/3", "2/3", 0.25], ["C", "2a", 0, 0, 0], ["C", "4f", "1/3", "2/3", 0.6079]], "relaxed_in": "PBE", "starting_structure": "a measured one from the Crystallography Open Database"}, "values": {"lowest_optical_vibration_at_Γ_in_cm⁻¹": 40, "highest_vibration_at_Γ_without_the_longitudinal_shift_in_cm⁻¹": 671}, "notes_on_the_results": {"notes": ["Optical vibrations at Γ in cm⁻¹, each with the element that has the largest share of its kinetic energy: 40 (×2, 95% Ta), 59 (95% Ta), 64 (×2, 91% Ta), 80 (×2, 97% Ta), 98 (91% Ta), 116 (×2, 93% Ta), 122 (×2, 96% Ta), 124 (×2, 99% Ta), 127 (98% Ta), 127 (×2, 100% Ta), 174 (×2, 90% Al), 174 (×2, 90% Al), 174 (95% Ta), 186 (100% Ta), 203 (98% Ta), 209 (100% Ta), 329 (92% Al), 330 (91% Al), 544 (×2, 97% C), 545 (×2, 97% C), 596 (95% C), 596 (95% C), 639 (×2, 98% C), 640 (98% C), 640 (97% C), 640 (×2, 97% C), 641 (×2, 98% C), 643 (×2, 97% C), 669 (100% C), 671 (100% C).", "Each element's frequency in cm⁻¹, if one of its atoms moved in every primitive cell, all in step, with the other atoms held, as a root mean square over sites and directions: Ta 147, Al 229 and C 611. That leaves out the forces between an atom and its own copies, the nearest 3.1 Å away, so an atom that moved alone could be far faster. The root mean square of all the frequencies at Γ, with the three acoustic ones as zero, is 397 cm⁻¹."]}, "run_times": {"this_calculation": ["Our DFT code, PBE DFPT Γ-point phonons with their ground state (16 atoms, 512 k-points): 3.4 min on 16 vCPUs (Intel Xeon)."]}}